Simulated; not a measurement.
{"formula": "Mg2AuInSe4", "space_group": "I-42m", "property": "large polarons", "method": {"name": "r²SCAN+rVV10, by Fröhlich's model and Feynman's solution of it, from the band masses, the Born charges and the vibrations at Γ, with the response to a field in r²SCAN", "program": "dft", "known_error": "In our tests on six simple semiconductors and halides, the electrons' coupling lay within 20% of the value that follows from measurements in five (listed by Devreese, arXiv:cond-mat/0004497) and was half of it in CuCl (whose measured phonon we took from memory), and holes, edges of d or f bands and compounds of Pb, Bi or Po weren't tested."}, "notes": ["Spin–orbit coupling is left out. Where an edge is made of the levels of Au or In or Se, other than s levels, it can change that carrier's mass severalfold, and the other values change with the mass.", "Masses are in electron masses, at the polar phonons' energy from each band edge, and α is the Fröhlich coupling. The model leaves out short-range forces, which can trap a carrier whatever its α."], "caution": "Some of these results are doubtful; see the notes after them.", "values": {"electron_frohlich_coupling": null, "electron_polaron_binding_meV": null, "electron_polaron_mass_m_e": null, "hole_frohlich_coupling": null, "hole_polaron_binding_meV": null, "hole_polaron_mass_m_e": null, "mean_longitudinal_polar_phonon_meV": null}, "structure": {"cell": {"a": 6.027, "c": 11.69}, "sites": [["Mg", "4d", 0, 0.5, 0.25], ["Au", "2a", 0, 0, 0], ["In", "2b", 0, 0, 0.5], ["Se", "8i", 0.2478, 0.2478, 0.3719]], "relaxed_in": "r²SCAN+rVV10", "starting_structure": "a calculated one from the Alexandria database"}, "ground_state": {"method": "r²SCAN+rVV10", "program": "dft", "energy_above_hull_meV_per_atom": 84, "magnetic_order": "none"}, "notes_on_the_results": {"notes": ["A vibration at Γ is too near zero to tell whether the crystal would distort. It lies at 13i cm⁻¹, and its kinetic energy is 53% Au, 35% Se and 10% Mg.", "ε∞ is 6.63. What follows is for the undistorted crystal, and leaves out any vibration that stays imaginary with the long wave's own field. By the others, 1/ε∞ − 1/ε₀, as a mean over directions, is 0.0464. The longitudinal polar modes that screen most lie between 16 and 39 meV. Of all this, only ε∞ counts as a value.", "Electrons, at Γ: the conductivity mass is 0.13, and α uses ⟨√m⟩² = 0.13. Summed over the polar modes, α is 0.42, and with a mean phonon of 25 meV the length √(ħ/2mω) is 34.1 Å. The polaron is bound by 10.6 meV, and its mass is 0.14. None of these numbers for the electrons counts as a value, since the crystal may distort.", "Holes, at Γ: the conductivity mass is 0.73, and α uses ⟨√m⟩² = 0.82, over 2 bands. Summed over the polar modes, α is 1.06, and with a mean phonon of 25 meV the length √(ħ/2mω) is 13.6 Å. The polaron is bound by 27.0 meV, and its mass is 0.90. By direction and band, the masses run from about 0.13 to 5.9 or more, so one mass stands for them only roughly. None of these numbers for the holes counts as a value, since the crystal may distort.", "With so narrow a calculated gap, ε∞ and a light band's mass can be far off, and the polarons' values with them.", "The remaining notes are on the crystal's structure and ground state.", "At its size, the gap in r²SCAN+rVV10 is typically 20 to 40% too narrow, by our tests, and can be under half the real one."]}, "run_times": {"this_property": ["r²SCAN+rVV10 finite-difference Γ-point phonons with their ground state, 2 runs (8 atoms): 62 s (5×5×5 k-mesh) and 2.2 min (432 k-points) on 16 vCPUs.", "r²SCAN DFPT permittivity and Born charges with their ground state (8 atoms, 5×5×5 k-mesh, 8×8×8 k-mesh for the density and further k-points of its own for the field's response): 1.9 min on 16 vCPUs (Intel Xeon).", "r²SCAN+rVV10 single point with band energies (8 atoms, 75 k-points, bands at 49 k-points): 14 s on 4 vCPUs (AMD EPYC).", "Together these used 83 vCPU-minutes."]}}